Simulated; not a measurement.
{"formula": "ZrPdIn", "space_group": "P6_3/mmc", "property": "optical response and colour of a metal", "method": {"name": "r²SCAN", "program": "dft", "known_error": "In our tests on 21 metals, its reflectance near 633 nm missed the measured one by 4 percentage points in the median, but by 19 to 28 in copper, TiN and AuAl₂, and in an earlier test by 38 in VN."}, "notes": ["The spectrum is that of independent particles, without local fields or spin–orbit coupling. The free electrons' damping isn't calculated, but taken as 0.1 eV. The transitions between bands are smeared by 0.1 eV, and their lifetimes, which would smooth peaks and dips, are left out.", "A reflectance is a flat surface's at normal incidence, and the colour is that of its mirror reflection in daylight. They and ε are means over polarisations. The film is free-standing and has that mean ε, and the sunlight is AM1.5G. The sphere is far smaller than the wavelength, and a value for a range is a mean over photon energy.", "The lowest plasmon is taken as the first energy at which ε₁ rises through zero with an ε₂ under 2, or under 5 if that zero is sharp. The strongest peak of energy loss can lie far higher. Over 8 eV ε₁ often grazes zero, so the plasmon can be many eV wide, and another zero could have counted. Its energy hasn't been tested against measurement."], "caution": "The crystal's structure or ground state is in some doubt; see the notes after the results.", "values": {"unscreened_plasma_energy_of_free_electrons_eV": 5.01, "least_unscreened_plasma_energy_over_polarisations_eV": 3.0, "polarisation_of_plasmon_and_onset": "along c", "lowest_plasmon_eV": 12.85, "interband_onset_eV": null, "reflectance_percent": {"450 nm": 53, "550 nm": 55, "633 nm": 58, "650 nm": 57}, "permittivity_at_633_nm": {"ε1": -3.5, "ε2": 22}, "interband_ε2": {"0.5 eV": 43, "0.75 eV": 28, "1 eV": 27, "1.25 eV": 30, "1.5 eV": 25, "2 eV": 21, "3 eV": 11, "5 eV": 8.3}, "plasmonic_quality_−ε1/ε2_at_633_nm": 0.16, "colour_CIELAB": {"L*": 79, "a*": 1, "b*": 3, "C*": 3}, "sunlight_absorbed_by_an_opaque_piece_percent": 41, "daylight_through_a_10_nm_film_percent": 26, "width_of_hyperbolic_range_eV": 0.0, "absorption_of_a_small_sphere_in_water_um2_per_um3": {"400 to 700 nm": 15, "700 to 1350 nm": 4.3}, "mean_interband_ε2_from_800_to_2500_nm": 29}, "structure": {"cell": {"a": 4.752, "c": 5.821}, "sites": [["Zr", "2a", 0, 0, 0], ["Pd", "2c", "1/3", "2/3", 0.25], ["In", "2d", "1/3", "2/3", 0.75]], "relaxed_in": "r²SCAN", "starting_structure": "a calculated one from the Alexandria database"}, "ground_state": {"method": "r²SCAN", "program": "dft", "energy_above_hull_meV_per_atom": 34, "magnetic_order": "none"}, "notes_on_the_results": {"notes": ["The free electrons' plasma energy is 5.01 eV (3.0 across c and 7.6 along c). The plasmon is given for light polarised along c, where the crystal conducts best. That polarisation's ε₁ first rises through zero at 4.36 eV, but with an ε₂ of 6.4 that is too damped to count as a plasmon. The lowest zero that is sharp, or has little loss, is the plasmon at 12.85 eV.", "Up to 8 eV, the mean ε₂ of the transitions between bands has local peaks of 13 at 4.3 eV and 10 at 5.3 eV. For light polarised along c, the ε₂ of the transitions between bands is already over 1 at 0.3 eV, the lowest energy that is looked at, so no onset is given. A clear window, in which it stays under 1 just above the plasmon, is looked for only where the plasmon lies under 5 eV.", "At 633 nm, by axis, ε is 2.9 + 19i across c and −16 + 27i along c. Depending on the polarisation, it reflects 51% across c and 71% along c, a contrast of 20 points.", "Between 0.5 and 5 eV, a small sphere of it in water absorbs with its most prominent peak at 4.84 eV, where its cross-section for each volume is 61 μm² per μm³ and ε is −1.8 + 8.1i for the polarisation that absorbs most. The sphere's plasmon needs ε₁ near −3.5 and a small ε₂.", "From 0.71 eV to 4.30 eV, ε₁ is negative for one polarisation and positive for another, and that is the widest of several such stretches. But to count as hyperbolic it has to be larger in size than ε₂ in both, and no such range is 0.05 eV wide. Within that stretch it comes nearest at 1.08 eV, where ε is 15 + 23i across c and −38 + 45i along c.", "The remaining notes are on the crystal's structure and ground state.", "The crystal lies 34 meV per atom above another structure of this formula, one from our own calculations in space group P-62c."]}, "run_times": {"this_property": ["r²SCAN single point with independent-particle optics (6 atoms, 648 k-points, 99 bands, k·p interpolation between the k-points): 44 s on 4 vCPUs (AMD EPYC)."]}}